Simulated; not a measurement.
{"formula": "TiPdPt14", "space_group": "P4/mmm", "property": "optical response and colour of a metal", "method": {"name": "r²SCAN", "program": "dft", "known_error": "In our tests on 21 metals, its reflectance near 633 nm missed the measured one by 4 percentage points in the median, but by 19 to 28 in copper, TiN and AuAl₂, and in an earlier test by 38 in VN."}, "notes": ["The spectrum is that of independent particles, without local fields or spin–orbit coupling. The free electrons' damping isn't calculated, but taken as 0.1 eV. The transitions between bands are smeared by 0.1 eV, and their lifetimes, which would smooth peaks and dips, are left out.", "A reflectance is a flat surface's at normal incidence, and the colour is that of its mirror reflection in daylight. They and ε are means over polarisations. The film is free-standing and has that mean ε, and the sunlight is AM1.5G. The sphere is far smaller than the wavelength, and a value for a range is a mean over photon energy.", "The lowest plasmon is taken as the first energy at which ε₁ rises through zero with an ε₂ under 2, or under 5 if that zero is sharp."], "values": {"unscreened_plasma_energy_of_free_electrons_eV": 5.1, "least_unscreened_plasma_energy_over_polarisations_eV": 4.81, "polarisation_of_plasmon_and_onset": "none, as they are those of the mean ε", "lowest_plasmon_eV": null, "interband_onset_eV": null, "reflectance_percent": {"450 nm": 71, "550 nm": 75, "633 nm": 75, "650 nm": 75}, "permittivity_at_633_nm": {"ε1": -23, "ε2": 29}, "interband_ε2": {"0.5 eV": 175, "0.75 eV": 101, "1 eV": 58, "1.25 eV": 42, "1.5 eV": 41, "2 eV": 28, "3 eV": 12, "5 eV": 5.4}, "plasmonic_quality_−ε1/ε2_at_633_nm": 0.77, "colour_CIELAB": {"L*": 89, "a*": 0, "b*": 3, "C*": 3}, "sunlight_absorbed_by_an_opaque_piece_percent": 23, "daylight_through_a_10_nm_film_percent": 15, "width_of_hyperbolic_range_eV": 0.0, "absorption_of_a_small_sphere_in_water_um2_per_um3": {"400 to 700 nm": 11, "700 to 1350 nm": 2.4}, "mean_interband_ε2_from_800_to_2500_nm": 74}, "structure": {"cell": {"a": 5.561, "c": 7.866}, "sites": [["Ti", "1a", 0, 0, 0], ["Pd", "1c", 0.5, 0.5, 0], ["Pt", "1b", 0, 0, 0.5], ["Pt", "1d", 0.5, 0.5, 0.5], ["Pt", "2e", 0, 0.5, 0.5], ["Pt", "2f", 0, 0.5, 0], ["Pt", "8r", 0.2472, 0.2472, 0.2444]], "relaxed_in": "r²SCAN", "starting_structure": "a calculated one from the Alexandria database"}, "ground_state": {"method": "r²SCAN", "program": "dft", "energy_above_hull_meV_per_atom": 27, "magnetic_order": "none"}, "notes_on_the_results": {"notes": ["The free electrons' plasma energy is 5.10 eV (5.2 across c and 4.8 along c). The mean ε₁ first rises through zero at 6.61 eV, but with an ε₂ of 4.0 that is too damped to count as a plasmon. With such a loss a zero counts only if its width is under a fifth of its energy, and this one's width is more than that energy. The mean ε has no plasmon up to 24 eV.", "The mean ε₂ of the transitions between bands is already over 1 at 0.3 eV, the lowest energy that is looked at, so no onset is given.", "The absorption of a small sphere of it in water has no strong, clear peak between 0.5 and 5 eV, but rises to 99 μm² per μm³ by 5 eV. The sphere's plasmon needs ε₁ near −3.5 and a small ε₂.", "From 6.46 eV to 7.04 eV, ε₁ is negative for one polarisation and positive for another. But to count as hyperbolic it has to be larger in size than ε₂ in both, and no such range is 0.05 eV wide. Within that stretch it comes nearest at 6.66 eV, where ε is 0.17 + 4.0i across c and −0.17 + 4.0i along c."]}, "run_times": {"this_property": ["r²SCAN single point with independent-particle optics (16 atoms, 256 k-points, 299 bands, k·p interpolation between the k-points): 3.9 min on 4 vCPUs (AMD EPYC)."]}}